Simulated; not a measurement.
{"formula": "Sc3Mg3Zn2", "space_group": "R3m", "property": "Bader charges", "method": {"name": "r²SCAN, with Bader's analysis of the density", "program": "our DFT code", "known_error": "In our tests on over 100 crystals, our DFT code's and VASP's mean charges of an element differed by 0.01 e in the median, and by about 0.3 e at most, in perchlorates, where our DFT code's match a calculation with all the electrons."}, "notes": ["Sites are numbered by element in the order of the structure's list, and are given only where an element's atoms differ by 0.05 e or more.", "A Bader charge is not an oxidation state: in a salt it's usually smaller, and in an alloy it also counts how the atoms share the space.", "Our own script averages the atoms' charges, and gives any maximum of the density on a bond between two like atoms of a non-metal or metalloid to those atoms.", "Electrons between the atoms, as in an electride, count as an atom's unless the density has a maximum there."], "structure": {"cell": {"a": 4.837, "c": 23.913}, "sites": [["Sc", "3a", 0, 0, 0], ["Sc", "3a", 0, 0, 0.2482], ["Sc", "3a", 0, 0, 0.4994], ["Mg", "3a", 0, 0, 0.1238], ["Mg", "3a", 0, 0, 0.6257], ["Mg", "3a", 0, 0, 0.7503], ["Zn", "3a", 0, 0, 0.372], ["Zn", "3a", 0, 0, 0.8757]], "relaxed_in": "r²SCAN", "starting_structure": "a calculated one from the Alexandria database"}, "values": {"mean_charges_e": {"Sc": 1.2, "Mg": 0.54, "Zn": -2.61}, "charges_of_unlike_sites_e": {"Sc1": 1.16, "Sc2": 1.26, "Sc3": 1.19, "Mg1": -0.22, "Mg2": 0.44, "Mg3": 1.4, "Zn1": -2.73, "Zn2": -2.5}, "mean_basin_volumes_Å3": {"Sc": 14.7, "Mg": 14.6, "Zn": 36.8}}, "ground_state": {"method": "r²SCAN", "program": "our DFT code", "energy_above_hull_meV_per_atom": 64, "magnetic_order": "none"}, "run_times": {"this_property": ["Our DFT code, r²SCAN single point with Bader charges (8 atoms, 500 k-points): 27 s on 4 vCPUs (Intel Xeon)."]}}